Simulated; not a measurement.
{"material": "GaN/Al₀.₃₁₂₅Ga₀.₆₈₇₅N on Al₀.₃₁₂₅Ga₀.₆₈₇₅N(0001)", "family": "junctions of wurtzite nitrides and oxides", "design": {"substrate": "Al0.3125Ga0.6875N", "face": "0001", "first": "GaN", "second": "Al0.3125Ga0.6875N"}, "junction": "GaN/Al₀.₃₁₂₅Ga₀.₆₈₇₅N on Al₀.₃₁₂₅Ga₀.₆₈₇₅N(0001)", "substrate": "Al0.3125Ga0.6875N", "face": "0001", "method": "VASP. Each layer is strained to the substrate's lattice and relaxed in r²SCAN+rVV10. Its band edges are HSE06's, plus the shift that spin–orbit coupling gives the valence edge in r²SCAN. A superlattice of the two, relaxed in r²SCAN, lines them up. An alloy's conduction edge is the centre of its lowest unfolded valley.", "check_against_measurements": {"summary": "Against ten measured wurtzite junctions, all with GaN or ZnO as one side, changes in the barrier for holes were worse than predicting none. That comes from ScAlN on GaN, which missed a second-hand value (Jin et al., 2020, as quoted by Lonergan et al., 2026) by 0.79 eV. Our DFT code gives the same barrier within 0.01, and the cause is unchecked. Scandium was left out of these rules after that was seen. The other nine missed by 0.07 on average, where their measured barriers average only 0.11 and none is over 0.25, so they miss the bar too. Of four barriers for electrons, two came out at about half the measured value, and one at over twice it. Larger barriers are unchecked, and the gaps weren't scored.", "properties": {"barrier for electrons": {"bar": "missed, with only four measured junctions against the six needed, which were 0.18 eV off on barriers that average 0.33", "least_change_taken_as_resolved": "0.35 eV"}, "barrier for holes": {"bar": "missed, with an error in a change of 0.25 eV, or 0.09 without one junction with scandium, where predicting no change has 0.17 and the bar is half of that", "least_change_taken_as_resolved": "0.35 eV"}}, "failed": {"barrier for holes, counting one junction with scandium, which was then left out of the family": "an error in a change of 0.25 eV, against a bar of 0.09 and 0.17 for predicting no change"}}, "limits": "The atoms are at rest and the interfaces abrupt. Each layer is taken as coherent and uniform, whether or not it could be grown so. This method's gaps are mostly too small, by up to about 0.3 eV in cubic III–V compounds, 0.5 in cubic II–VI ones and 0.9 in ZnO, so it can close a narrow gap that is really open. On this polar face the layers' polarisation gives them fields. The barriers are the steps at the interfaces, without those. An alloy's small cell can split its top valence bands without any strain, which lifts its valence edge. The small cell also mixes the valleys, so the conduction edge can lie 0.3 eV above the cell's lowest level, and is then uncertain by about 0.1. The line-up is the mean over two cuts of the alloy's cell, of which the first is shown.", "definition": "A barrier is the step in energy that a carrier meets in passing from the first layer into the second, as the mean of the superlattice's two interfaces. For electrons it is the second layer's conduction edge less the first's, and for holes the first layer's valence edge less the second's.", "barriers_eV": {"HSE06": {"electrons": 0.341, "holes": 0.265}, "HSE06 with spin–orbit coupling": {"electrons": 0.341, "holes": 0.266}}, "alignment_as_calculated": "of type I, with both carriers in the first layer, though its smaller barrier is near enough to zero for the method's error to change the type", "fields_along_0001_in_the_superlattices_layers_MV_per_cm": [-1.3, 1.2], "first_layer": {"material": "GaN", "cell": "four atoms", "unstrained_a_by_Vegards_law_A": 3.182, "mean_strain_in_plane_percent": -0.79, "strain_along_growth_axis_percent": 0.35, "mean_tensile_stress_in_plane_GPa": -3.7, "mean_bond_lengths_A": {"Ga–N": 1.939}, "band_gap_eV": {"HSE06": 3.274, "HSE06 with spin–orbit coupling": 3.272}, "HSE06_valleys_above_conduction_edge_eV": {"Γ": [0.0], "U": [2.11, 2.11, 2.11], "K": [2.95], "M": [3.2, 3.2, 3.2]}, "r2SCAN_splitting_of_top_two_valence_bands_eV": 0.004, "structure_before_relaxing": {"cell_A": [[3.157, 0.0, 0.0], [-1.578, 2.734, 0.0], [0.0, 0.0, 5.206]], "symbols": ["Ga", "N", "Ga", "N"], "positions_A": [[0.0, 1.823, 1.301], [0.0, 1.823, 3.253], [1.578, 0.911, 3.904], [1.578, 0.911, 0.651]]}, "structure_after_relaxing": {"cell_A": [[3.157, 0.0, 0.0], [-1.578, 2.734, 0.0], [0.0, 0.0, 5.199]], "symbols": ["Ga", "N", "Ga", "N"], "positions_A": [[0.0, 1.823, 1.3], [-0.0, 1.823, 3.249], [1.578, 0.911, 3.899], [1.578, 0.911, 0.65]]}}, "second_layer": {"material": "Al0.3125Ga0.6875N", "cell": "one special quasirandom structure of 32 atoms", "unstrained_a_by_Vegards_law_A": 3.157, "mean_strain_in_plane_percent": 0.0, "strain_along_growth_axis_percent": 0.15, "mean_tensile_stress_in_plane_GPa": 0.3, "mean_bond_lengths_A": {"Al–N": 1.896, "Ga–N": 1.945}, "band_gap_eV": {"HSE06": 3.88, "HSE06 with spin–orbit coupling": 3.878}, "HSE06_valleys_above_conduction_edge_eV": {"Γ": [0.0], "U": [1.74, 1.74, 1.74], "K": [2.39], "M": [2.61, 2.62, 2.63]}, "r2SCAN_splitting_of_top_two_valence_bands_by_strain_and_the_cells_low_symmetry_eV": 0.012, "structure_before_relaxing": {"cell_A": [[6.314, 0.0, 0.0], [-3.157, 5.468, 0.0], [0.0, 0.0, 10.23]], "symbols": ["Al", "N", "Ga", "N", "Al", "N", "Ga", "N", "Al", "N", "Ga", "N", "Ga", "N", "Ga", "N", "Ga", "N", "Al", "N", "Ga", "N", "Ga", "N", "Al", "N", "Ga", "N", "Ga", "N", "Ga", "N"], "positions_A": [[0.0, 1.823, 1.279], [0.0, 1.823, 3.197], [1.578, 0.911, 3.836], [1.578, 0.911, 0.639], [0.0, 1.823, 6.394], [0.0, 1.823, 8.312], [1.578, 0.911, 8.951], [1.578, 0.911, 5.754], [-1.578, 4.557, 1.279], [-1.578, 4.557, 3.197], [0.0, 3.645, 3.836], [0.0, 3.645, 0.639], [-1.578, 4.557, 6.394], [-1.578, 4.557, 8.312], [0.0, 3.645, 8.951], [0.0, 3.645, 5.754], [3.157, 1.823, 1.279], [3.157, 1.823, 3.197], [4.736, 0.911, 3.836], [4.736, 0.911, 0.639], [3.157, 1.823, 6.394], [3.157, 1.823, 8.312], [4.736, 0.911, 8.951], [4.736, 0.911, 5.754], [1.578, 4.557, 1.279], [1.578, 4.557, 3.197], [3.157, 3.645, 3.836], [3.157, 3.645, 0.639], [1.578, 4.557, 6.394], [1.578, 4.557, 8.312], [3.157, 3.645, 8.951], [3.157, 3.645, 5.754]]}, "structure_after_relaxing": {"cell_A": [[6.314, 0.0, 0.0], [-3.157, 5.468, 0.0], [0.0, 0.0, 10.245]], "symbols": ["Al", "N", "Ga", "N", "Al", "N", "Ga", "N", "Al", "N", "Ga", "N", "Ga", "N", "Ga", "N", "Ga", "N", "Al", "N", "Ga", "N", "Ga", "N", "Al", "N", "Ga", "N", "Ga", "N", "Ga", "N"], "positions_A": [[-0.003, 1.822, 1.282], [-0.036, 1.802, 3.172], [1.569, 0.911, 3.827], [1.541, 0.895, 0.683], [-0.005, 1.821, 6.38], [-0.003, 1.825, 8.276], [1.569, 0.916, 8.969], [1.543, 0.93, 5.781], [-1.577, 4.557, 1.269], [-1.576, 4.559, 3.156], [0.0, 3.643, 3.816], [0.002, 3.641, 0.705], [-1.574, 4.556, 6.397], [-1.576, 4.555, 8.345], [0.002, 3.636, 8.981], [0.001, 3.606, 5.771], [3.159, 1.819, 1.283], [3.19, 1.8, 3.233], [4.744, 0.909, 3.822], [4.774, 0.892, 0.678], [3.165, 1.818, 6.385], [3.159, 1.822, 8.341], [4.745, 0.914, 8.971], [4.774, 0.93, 5.723], [1.576, 4.56, 1.28], [1.575, 4.599, 3.177], [3.156, 3.652, 3.816], [3.154, 3.684, 0.693], [1.576, 4.563, 6.387], [1.576, 4.557, 8.335], [3.155, 3.647, 8.981], [3.158, 3.648, 5.76]]}}, "superlattice_before_relaxing": {"cell_A": [[6.314, 0.0, 0.0], [-3.157, 5.468, 0.0], [0.0, 0.0, 30.965]], "symbols": ["Ga", "N", "Ga", "N", "Ga", "N", "Ga", "N", "Ga", "N", "Ga", "N", "Ga", "N", "Ga", "N", "Ga", "N", "Ga", "N", "Ga", "N", "Ga", "N", "Ga", "N", "Ga", "N", "Ga", "N", "Ga", "N", "Ga", "N", "Ga", "N", "Ga", "N", "Ga", "N", "Ga", "N", "Ga", "N", "Ga", "N", "Ga", "N", "Al", "N", "Ga", "N", "Al", "N", "Ga", "N", "Al", "N", "Ga", "N", "Ga", "N", "Ga", "N", "Ga", "N", "Al", "N", "Ga", "N", "Ga", "N", "Al", "N", "Ga", "N", "Ga", "N", "Ga", "N", "Al", "N", "Ga", "N", "Al", "N", "Ga", "N", "Ga", "N", "Al", "N", "Al", "N", "Ga", "N"], "positions_A": [[0.0, 1.823, 1.3], [-0.0, 1.823, 3.249], [1.578, 0.911, 3.899], [1.578, 0.911, 0.65], [0.0, 1.823, 6.499], [-0.0, 1.823, 8.449], [1.578, 0.911, 9.098], [1.578, 0.911, 5.849], [0.0, 1.823, 11.698], [-0.0, 1.823, 13.648], [1.578, 0.911, 14.298], [1.578, 0.911, 11.048], [-1.578, 4.557, 1.3], [-1.578, 4.557, 3.249], [-0.0, 3.645, 3.899], [0.0, 3.645, 0.65], [-1.578, 4.557, 6.499], [-1.578, 4.557, 8.449], [-0.0, 3.645, 9.098], [0.0, 3.645, 5.849], [-1.578, 4.557, 11.698], [-1.578, 4.557, 13.648], [-0.0, 3.645, 14.298], [0.0, 3.645, 11.048], [3.157, 1.823, 1.3], [3.157, 1.823, 3.249], [4.735, 0.911, 3.899], [4.736, 0.911, 0.65], [3.157, 1.823, 6.499], [3.157, 1.823, 8.449], [4.735, 0.911, 9.098], [4.736, 0.911, 5.849], [3.157, 1.823, 11.698], [3.157, 1.823, 13.648], [4.735, 0.911, 14.298], [4.736, 0.911, 11.048], [1.579, 4.557, 1.3], [1.578, 4.557, 3.249], [3.157, 3.645, 3.899], [3.157, 3.645, 0.65], [1.579, 4.557, 6.499], [1.578, 4.557, 8.449], [3.157, 3.645, 9.098], [3.157, 3.645, 5.849], [1.579, 4.557, 11.698], [1.578, 4.557, 13.648], [3.157, 3.645, 14.298], [3.157, 3.645, 11.048], [-0.003, 1.822, 16.879], [-0.036, 1.802, 18.769], [1.569, 0.911, 19.425], [1.541, 0.895, 16.28], [-0.005, 1.821, 21.978], [-0.003, 1.825, 23.874], [1.569, 0.916, 24.566], [1.543, 0.93, 21.378], [-1.577, 4.557, 16.866], [-1.576, 4.559, 18.753], [0.0, 3.643, 19.414], [0.002, 3.641, 16.303], [-1.574, 4.556, 21.994], [-1.576, 4.555, 23.942], [0.002, 3.636, 24.578], [0.001, 3.606, 21.368], [3.159, 1.819, 16.881], [3.19, 1.8, 18.831], [4.744, 0.909, 19.419], [4.774, 0.892, 16.275], [3.165, 1.818, 21.982], [3.159, 1.822, 23.938], [4.745, 0.914, 24.568], [4.774, 0.93, 21.321], [1.576, 4.56, 16.878], [1.575, 4.599, 18.774], [3.156, 3.652, 19.413], [3.154, 3.684, 16.291], [1.576, 4.563, 21.984], [1.576, 4.557, 23.932], [3.155, 3.647, 24.579], [3.158, 3.648, 21.357], [-0.003, 1.822, 27.124], [-0.036, 1.802, 29.014], [1.569, 0.911, 29.67], [1.541, 0.895, 26.525], [-1.577, 4.557, 27.111], [-1.576, 4.559, 28.998], [0.0, 3.643, 29.659], [0.002, 3.641, 26.548], [3.159, 1.819, 27.126], [3.19, 1.8, 29.075], [4.744, 0.909, 29.664], [4.774, 0.892, 26.52], [1.576, 4.56, 27.123], [1.575, 4.599, 29.019], [3.156, 3.652, 29.658], [3.154, 3.684, 26.536]]}, "superlattice_after_relaxing": {"cell_A": [[6.314, 0.0, 0.0], [-3.157, 5.468, 0.0], [0.0, 0.0, 30.965]], "symbols": ["Ga", "N", "Ga", "N", "Ga", "N", "Ga", "N", "Ga", "N", "Ga", "N", "Ga", "N", "Ga", "N", "Ga", "N", "Ga", "N", "Ga", "N", "Ga", "N", "Ga", "N", "Ga", "N", "Ga", "N", "Ga", "N", "Ga", "N", "Ga", "N", "Ga", "N", "Ga", "N", "Ga", "N", "Ga", "N", "Ga", "N", "Ga", "N", "Al", "N", "Ga", "N", "Al", "N", "Ga", "N", "Al", "N", "Ga", "N", "Ga", "N", "Ga", "N", "Ga", "N", "Al", "N", "Ga", "N", "Ga", "N", "Al", "N", "Ga", "N", "Ga", "N", "Ga", "N", "Al", "N", "Ga", "N", "Al", "N", "Ga", "N", "Ga", "N", "Al", "N", "Al", "N", "Ga", "N"], "positions_A": [[-0.007, 1.82, 1.289], [-0.003, 1.822, 3.244], [1.579, 0.912, 3.892], [1.576, 0.91, 0.654], [0.0, 1.822, 6.501], [0.0, 1.822, 8.456], [1.579, 0.911, 9.106], [1.579, 0.912, 5.848], [0.0, 1.824, 11.709], [0.0, 1.825, 13.661], [1.576, 0.911, 14.315], [1.579, 0.911, 11.062], [-1.578, 4.556, 1.299], [-1.578, 4.556, 3.25], [0.001, 3.645, 3.895], [-0.0, 3.646, 0.648], [-1.579, 4.557, 6.499], [-1.579, 4.557, 8.454], [-0.0, 3.645, 9.103], [0.0, 3.645, 5.85], [-1.578, 4.555, 11.712], [-1.577, 4.555, 13.666], [0.001, 3.645, 14.323], [-0.001, 3.645, 11.057], [3.164, 1.819, 1.283], [3.16, 1.821, 3.241], [4.735, 0.912, 3.9], [4.738, 0.909, 0.597], [3.156, 1.823, 6.501], [3.157, 1.822, 8.456], [4.735, 0.911, 9.106], [4.735, 0.911, 5.853], [3.157, 1.823, 11.714], [3.157, 1.823, 13.671], [4.738, 0.909, 14.311], [4.735, 0.911, 11.061], [1.578, 4.564, 1.289], [1.578, 4.559, 3.244], [3.156, 3.644, 3.893], [3.157, 3.648, 0.653], [1.579, 4.556, 6.501], [1.579, 4.557, 8.456], [3.157, 3.645, 9.106], [3.156, 3.645, 5.848], [1.577, 4.555, 11.709], [1.576, 4.554, 13.661], [3.156, 3.648, 14.317], [3.157, 3.645, 11.061], [-0.003, 1.822, 16.865], [-0.036, 1.802, 18.755], [1.569, 0.911, 19.417], [1.544, 0.893, 16.272], [-0.005, 1.821, 21.974], [-0.003, 1.825, 23.87], [1.568, 0.917, 24.567], [1.543, 0.93, 21.37], [-1.577, 4.556, 16.859], [-1.577, 4.559, 18.744], [0.0, 3.642, 19.405], [0.002, 3.644, 16.292], [-1.574, 4.557, 21.991], [-1.576, 4.556, 23.938], [0.002, 3.636, 24.577], [0.001, 3.605, 21.361], [3.161, 1.819, 16.877], [3.191, 1.8, 18.824], [4.745, 0.91, 19.413], [4.771, 0.89, 16.263], [3.165, 1.818, 21.979], [3.159, 1.822, 23.934], [4.745, 0.914, 24.569], [4.775, 0.931, 21.313], [1.577, 4.56, 16.87], [1.576, 4.6, 18.765], [3.156, 3.653, 19.408], [3.155, 3.684, 16.275], [1.576, 4.564, 21.98], [1.575, 4.558, 23.928], [3.155, 3.648, 24.576], [3.158, 3.648, 21.351], [-0.003, 1.823, 27.129], [-0.036, 1.803, 29.02], [1.572, 0.909, 29.67], [1.54, 0.896, 26.526], [-1.578, 4.557, 27.112], [-1.578, 4.558, 28.996], [0.0, 3.646, 29.661], [0.002, 3.641, 26.546], [3.159, 1.821, 27.129], [3.191, 1.803, 29.076], [4.741, 0.908, 29.665], [4.774, 0.893, 26.521], [1.577, 4.56, 27.123], [1.577, 4.599, 29.017], [3.156, 3.653, 29.668], [3.154, 3.685, 26.532]]}, "run_times": ["r²SCAN+rVV10 relaxation of a strained layer in VASP, 2 runs (4 to 32 atoms): 51 to 1,467 s each on 16 vCPUs (AMD EPYC).", "r²SCAN and HSE06 levels of a strained layer in VASP, 2 runs (4 to 32 atoms): 489 to 1,847 s each on 16 vCPUs (AMD EPYC, Intel Xeon).", "r²SCAN levels of a strained layer, without and with spin–orbit coupling, in VASP, 2 runs (4 to 32 atoms): 64 to 726 s each on 16 vCPUs (AMD EPYC, Intel Xeon).", "r²SCAN relaxation of the superlattice in VASP, 2 runs (96 atoms): 1,450 to 1,895 s each on 60 vCPUs (AMD EPYC)."]}